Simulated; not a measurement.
{"formula": "Hf2CoNi", "space_group": "Amm2", "property": "magnetic moments under pressure", "method": {"name": "r²SCAN, from cells of slightly less and more volume with the shape and atoms relaxed, at 0 K", "program": "dft", "known_error": "In our tests of r²SCAN on three strongly magnetic metals, the net moment's fall with pressure was within 12% of the measured one in two of them, but three times too small in YFe₂, and in 29 crystals whose d ln m/d ln V was 1 or more, another meta-GGA found no magnetic order in half, and typically differed by a factor of two in the rest."}, "notes": ["The values leave out spin–orbit coupling.", "The remaining notes are on the crystal's structure and ground state.", "r²SCAN puts the magnetic metals Cr, Fe and Co too low in energy beside many of their compounds, so one that has been made can seem unstable, most of all where that element is among its competing phases.", "r²SCAN can give a metal moments that are too large, or that the real one lacks, and can choose the wrong order."], "values": {"log_moment_slope_with_log_volume": 4.06, "hydrostatic_bulk_modulus_GPa": 155}, "structure": {"cell": {"a": 4.126, "b": 3.179, "c": 9.661}, "sites": [["Hf", "2a", 0, 0, 0], ["Hf", "2b", 0.5, 0, 0.2811], ["Co", "2a", 0, 0, 0.7265], ["Ni", "2b", 0.5, 0, 0.5571]], "relaxed_in": "r²SCAN", "starting_structure": "a guess, made by putting other elements into another crystal's structure, and relaxing or resizing it with learned potentials"}, "ground_state": {"method": "r²SCAN", "program": "dft", "energy_above_hull_meV_per_atom": 64, "magnetic_order": "antiferromagnetic"}, "notes_on_the_results": {"notes": ["With 2% less and more volume (steps of 0.02 in ln V), and the shape and atoms relaxed, in the same magnetic order, the pressure changes by +3.23 and −2.97 GPa, which is a bulk modulus of 155 GPa. Each 1% of volume changes a by 0.32%, b by 0.43% and c by 0.24%.", "The integral of the spin density's size, which is 0.30 μB per atom, changes by −8.07% when squeezed and by +8.16% when stretched, so d ln m/d ln V is 4.06."]}, "run_times": {"this_property": ["r²SCAN relaxation in a fixed cell, 8 runs (16 atoms, 384 k-points, spin-polarised): from 1.9 min (2 steps) to 6.5 min (4 steps) on 16 vCPUs (AMD EPYC), summing to 24 min."]}}